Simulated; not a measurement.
{"formula": "La2Cu3Ge5", "space_group": "Ibam", "property": "optical response and colour of a metal", "method": {"name": "r²SCAN", "program": "dft", "known_error": "In our tests on 21 metals, its reflectance near 633 nm missed the measured one by 4 percentage points in the median, but by 19 to 28 in copper, TiN and AuAl₂, and in an earlier test by 38 in VN."}, "notes": ["The spectrum is that of independent particles, without local fields or spin–orbit coupling. The free electrons' damping isn't calculated, but taken as 0.1 eV. The transitions between bands are smeared by 0.1 eV, and their lifetimes, which would smooth peaks and dips, are left out.", "A reflectance is a flat surface's at normal incidence, and the colour is that of its mirror reflection in daylight. They and ε are means over polarisations. The film is free-standing and has that mean ε, and the sunlight is AM1.5G. The sphere is far smaller than the wavelength, and a value for a range is a mean over photon energy.", "r²SCAN puts the filled d bands of Cu too high, so any transitions from them begin too low, in a true metal by some tenths of an eV. r²SCAN misplaces the f levels of La, so the transitions from or to them are unreliable.", "The lowest plasmon is taken as the first energy at which ε₁ rises through zero with an ε₂ under 2, or under 5 if that zero is sharp. The strongest peak of energy loss can lie far higher. Over 8 eV ε₁ often grazes zero, so the plasmon can be many eV wide, and another zero could have counted. Its energy hasn't been tested against measurement."], "values": {"unscreened_plasma_energy_of_free_electrons_eV": 4.4, "least_unscreened_plasma_energy_over_polarisations_eV": 3.13, "polarisation_of_plasmon_and_onset": "along b", "lowest_plasmon_eV": 14.76, "interband_onset_eV": null, "reflectance_percent": {"450 nm": 56, "550 nm": 59, "633 nm": 59, "650 nm": 60}, "permittivity_at_633_nm": {"ε1": -2.7, "ε2": 24}, "interband_ε2": {"0.5 eV": 71, "0.75 eV": 47, "1 eV": 37, "1.25 eV": 32, "1.5 eV": 29, "2 eV": 23, "3 eV": 15, "5 eV": 8.2}, "plasmonic_quality_−ε1/ε2_at_633_nm": 0.11, "colour_CIELAB": {"L*": 81, "a*": -1, "b*": 2, "C*": 2}, "sunlight_absorbed_by_an_opaque_piece_percent": 38, "daylight_through_a_10_nm_film_percent": 19, "width_of_hyperbolic_range_eV": 0.0, "absorption_of_a_small_sphere_in_water_um2_per_um3": {"400 to 700 nm": 14, "700 to 1350 nm": 4.3}, "mean_interband_ε2_from_800_to_2500_nm": 40}, "structure": {"cell": {"a": 9.868, "b": 12.331, "c": 6.171}, "sites": [["La", "8j", 0.245, 0.3755, 0], ["Cu", "4a", 0, 0, 0.25], ["Cu", "8j", 0.1181, 0.631, 0], ["Ge", "4b", 0.5, 0, 0.25], ["Ge", "8g", 0, 0.244, 0.25], ["Ge", "8j", 0.1396, 0.1115, 0]], "relaxed_in": "r²SCAN", "starting_structure": "a calculated one from the Alexandria database"}, "ground_state": {"method": "r²SCAN", "program": "dft", "energy_above_hull_meV_per_atom": 64, "magnetic_order": "none"}, "notes_on_the_results": {"notes": ["The free electrons' plasma energy is 4.40 eV (3.1 along a, 5.0 along b and 4.9 along c). The plasmon is given for light polarised along b, where the crystal conducts best. With the transitions between bands, the lowest plasmon lies at 14.76 eV, where that polarisation's ε₁ rises through zero and ε₂, with the free electrons' part, is 0.49.", "For light polarised along b, the ε₂ of the transitions between bands is already over 1 at 0.3 eV, the lowest energy that is looked at, so no onset is given. A clear window, in which it stays under 1 just above the plasmon, is looked for only where the plasmon lies under 5 eV.", "At 633 nm, by axis, ε is 3.1 + 25i along a, −4.4 + 24i along b and −6.9 + 22i along c. Depending on the polarisation, it reflects 56% along a, 60% along b and 62% along c, a contrast of 6 points.", "The absorption of a small sphere of it in water has no strong, clear peak between 0.5 and 5 eV, but rises to 65 μm² per μm³ by 5 eV. The sphere's plasmon needs ε₁ near −3.5 and a small ε₂.", "From 0.52 eV to 2.29 eV, ε₁ is negative for one polarisation and positive for another. But to count as hyperbolic it has to be larger in size than ε₂ in both, and no such range is 0.05 eV wide. Within that stretch it comes nearest at 0.76 eV, where ε is 17 + 36i along a, −33 + 52i along b and −41 + 64i along c."]}, "run_times": {"this_property": ["r²SCAN single point with independent-particle optics (20 atoms, 192 k-points, 96-point k-mesh for the optics, 307 bands, k·p interpolation between the k-points): 2.6 min on 16 vCPUs (Intel Xeon)."]}}